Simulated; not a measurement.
{"formula": "K2Hg2SbAs", "space_group": "P3m1", "property": "band gap", "method": {"name": "HSE06, without phonons or spin–orbit coupling, but for the values that name the coupling", "program": "dft", "known_error": "In our tests HSE06 closed several narrow gaps, of up to 0.3 eV, and an optical one of 0.75 eV. A zero can also be false where the real crystal has a lower symmetry."}, "caution": "The crystal's structure or ground state is in some doubt; see the notes after the results.", "structure": {"cell": {"a": 4.694, "c": 9.816}, "sites": [["K", "1a", 0, 0, 0], ["K", "1a", 0, 0, 0.4756], ["Hg", "1b", "1/3", "2/3", 0.2371], ["Hg", "1c", "2/3", "1/3", 0.7241], ["Sb", "1b", "1/3", "2/3", 0.7451], ["As", "1c", "2/3", "1/3", 0.2404]], "relaxed_in": "r²SCAN+rVV10", "starting_structure": "a calculated one from the Open Quantum Materials Database"}, "values": {"band_gap_eV": 0.0, "band_gap_with_spin_orbit_eV": 0.0}, "ground_state": {"method": "r²SCAN+rVV10", "program": "dft", "energy_above_hull_meV_per_atom": 18, "band_gap_eV": 0.0, "band_gap_with_spin_orbit_eV": 0.0, "magnetic_order": "none"}, "notes_on_the_results": {"notes": ["The bands touch, cross or nearly do, so any gap is under 0.05 eV.", "The band edges aren't followed once the gap has closed, so how far the bands overlap or have crossed is unknown.", "When HSE06 is made self-consistent with spin–orbit coupling, any gap is still under 0.05 eV.", "The remaining notes are on the crystal's structure and ground state.", "The ground state's bands, in r²SCAN+rVV10, touch or overlap only slightly, and that functional can close a real gap.", "Spin–orbit coupling takes the ground state's density of states at the Fermi level from 0.07 to 0.11 per eV per atom."]}, "run_times": {"this_property": ["HSE06 single point with band energies, 2 runs (6 atoms, 108 k-points): 42 s (bands at 4 k-points) and 51 s (bands at 3 k-points) on 16 vCPUs (Intel Xeon).", "HSE06+SOC single point with band energies, 3 runs (6 atoms, 108 k-points): from 8.1 min (bands at 4 k-points) to 14 min (bands at 15 k-points) on 16 vCPUs (Intel Xeon), summing to 35 min.", "Together these used 9.9 vCPU-hours."]}}